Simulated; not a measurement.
{"formula": "Na2CdSnS4", "space_group": "I-4", "property": "the band gap as a Kohn–Sham gap plus an explicit derivative discontinuity", "method": {"name": "the GLLB-SC potential, starting from the crystal as relaxed in r²SCAN+rVV10", "program": "GPAW 26.7.0", "run_in": "GLLB-SC", "in_general": "Kuisma and colleagues' potential (2010) models exact exchange, and jumps when an electron is added. It runs self-consistently on the ground state's structure, in any antiferromagnetic order, without spin–orbit coupling. Against measured gaps (Tran and Blaha's list, 2017), at measured cells, ours err by 0.35 eV without bias for 29 common s–p semiconductors. They average 0.8 eV too high for 19 wide-gap insulators, and 0.9 too low for four copper(I) compounds. GPAW gives the levels and the discontinuity, and our own scripts find the band edges. Any check in JDFTx uses pseudopotentials from an atomic solver of our own, since it can't read GPAW's files."}, "values": {"band_gap_in_GLLB-SC_in_eV": 3.86, "excess_of_the_least_direct_gap_over_the_band_gap_in_GLLB-SC_in_eV": 0}, "structure": {"cell": {"a": 6.538, "c": 9.685}, "sites": [["Na", "2a", 0, 0, 0], ["Na", "2c", 0, 0.5, 0.25], ["Cd", "2b", 0, 0, 0.5], ["Sn", "2d", 0, 0.5, 0.75], ["S", "8g", 0.2122, 0.2657, 0.6243]], "relaxed_in": "r²SCAN+rVV10", "starting_structure": "a calculated one from the Materials Project"}, "notes_on_the_results": {"notes": ["Band gap in GLLB-SC, by GPAW, on the structure that r²SCAN+rVV10 gave: 3.86 eV, direct, at Γ.", "The Kohn–Sham levels lie 2.66 eV apart, and the derivative discontinuity raises the empty ones by 1.20 eV.", "Band gap in r²SCAN+rVV10 itself, by our DFT code in the ground state: 2.37 eV, direct, at Γ."]}, "run_times": {"this_calculation": ["GPAW, GLLB-SC ground state and band-edge search (8 atoms, 48 k-points): 79 s on 16 vCPUs (Intel Xeon)."]}}